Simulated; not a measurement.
{"formula": "Ba2Bi2O7", "space_group": "Imma", "property": "point defect", "of": {"defect": "Mn on Bi's site", "site": ["Bi", "4b", 0, 0, 0.5]}, "method": {"name": "r²SCAN supercell at one k-point, searched from several starting structures in PBEsol, relaxed in VASP, given its energies by single points in our DFT code, corrected for its size, and set against HSE06's band edges", "program": "VASP 6.6.1 for the supercells' structures, with our DFT code for their energies, our DFT code for the band edges and the permittivity, and pydefect 0.10.1 for the correction", "known_error": "Twenty-nine levels of Ti to Cu, nearly all in tetrahedral semiconductors, were 0.2 eV from measured ones on average, but both in gaps of over 3.5 eV were 0.8 too high; formation energies were 0.5 eV off for Schottky and Frenkel pairs, nearly all in halides, and a like calculation of neutral oxygen vacancies was 0.8 eV off. All those tests but the oxygen vacancies' had VASP's energies for the supercells, and not our DFT code's. The cells weren't relaxed again in our DFT code, which would usually change the energies only slightly. A capture's relaxation and emission peak are more sensitive to that."}, "notes": ["Where Mn has a partly filled d or f shell, its levels are less sure, since r²SCAN misplaces such a shell."], "caution": "Some of these results are doubtful; see the notes after them.", "values": {"host_band_gap_eV": 1.43, "stable_charges": [2, 1, 0], "further_charges_may_be_stable": true, "transition_levels": [{"charges": "+2/+1", "above_valence_band_eV": 0.62, "below_conduction_band_eV": 0.81}, {"charges": "+1/0", "above_valence_band_eV": null, "below_conduction_band_eV": null}], "formation_energy_with_fermi_level_at_valence_band_top_eV": {"+2": 0.68, "+1": 1.3, "0": null}, "formation_energy_with_fermi_level_in_mid_gap_eV": 2.02, "growth_for_these_energies": {"chemical_potentials_from_elements_at_0_K_eV": {"Mn": -6.21, "Bi": -2.95}, "in_equilibrium_with": ["solid BaBiO₃ from the Materials Project", "solid Bi₄O₇ from the Materials Project", "solid Ba₃Mn₂O₈ from the Materials Project"]}, "unpaired_electrons": {"+2": 2, "+1": 1}, "capture_of_a_carrier": {"charge_before": 2, "captures": "electron", "zero_phonon_line_eV": 0.81, "relaxation_energy_eV": null, "mean_phonon_energy_meV": null, "huang_rhys_factor": null, "classical_barrier_to_nonradiative_capture_eV": null, "emission_peak_if_radiative_eV": null, "emission_width_at_300_K_eV": null}}, "structure": {"cell": {"a": 8.011, "b": 11.038, "c": 8.175}, "sites": [["Ba", "4a", 0, 0, 0], ["Ba", "4c", 0.25, 0.25, 0.25], ["Bi", "4b", 0, 0, 0.5], ["Bi", "4d", 0.25, 0.25, 0.75], ["O", "4e", 0, 0.25, 0.8512], ["O", "8h", 0, 0.0915, 0.2851], ["O", "16j", 0.204, 0.1192, 0.5673]], "relaxed_in": "r²SCAN", "starting_structure": "a guess, made by putting other elements into another crystal's structure, and relaxing or resizing it with learned potentials"}, "ground_state": {"method": "r²SCAN", "program": "our DFT code", "energy_above_hull_meV_per_atom": 0, "magnetic_order": "none"}, "notes_on_the_results": {"notes": ["Charges from +2 to 0 were calculated, in a supercell of 88 atoms whose images lie 11.4 Å apart. There, at one mean-value k-point, away from Γ, VASP relaxed 19 defect structures with PBEsol, and then, with r²SCAN, the best at each charge that the defect held. A relaxation stops, often at its first step in the second functional, once it is predicted to gain under 4 meV more in the first or 8 meV in the second, and that gain is counted. One that runs out of steps may have up to 50 meV left. The size correction (after Kumagai and Oba) uses a static permittivity of 16.5 to 19.4 by axis. Of two sites it is on the one that is lowest at a charge of +2, by 0.52 eV in PBEsol. Its other charges were started only there, and on another site its levels may differ.", "Aligned by the mean electrostatic potential, HSE06's valence-band top lies 0.79 eV below r²SCAN's, and its conduction-band bottom 0.14 eV above r²SCAN's, whose gap is 0.50 eV with the supercell's settings. These values leave out spin–orbit coupling, which widens the ground state's gap by 0.03 eV. Unless it is said below, a deep level stays put while those edges move, so its depth changes by that edge's shift.", "The formation energies and levels are from single points in our DFT code with r²SCAN, at the same k-point, on the structures that VASP relaxed: the perfect cell's and the defect's at charges of +2, +1 and 0. The elements' energies are our DFT code's too, as the chemical potentials are. The structures, the spins, the orbitals that decide which states count, the band masses and the relaxation that follows a capture are VASP's. So are r²SCAN's own gap and band edges above.", "The level (+1/0) isn't given: a further electron may well be held like the one before it, but this method can't show how deeply. It isn't known whether the defect can turn negative.", "At a charge of +2, with two unpaired electrons and 44% of the atoms' spin on one Mn, it has 6 O at 1.67 to 2.30 Å, where Bi had 6 O at 2.03 to 2.17 Å, and lies 0.3 Å off the site. At a charge of +1, with one unpaired electron and 64% of the atoms' spin on one Mn, it has 6 O at 1.67 to 2.29 Å, where Bi had 6 O at 2.03 to 2.17 Å, and lies 0.3 Å off the site.", "By these energies the crystal can't form from O₂ at 1000 K and 1 bar (−1.10 eV for O), so the growth that needs the least of that gas is taken, whether or not it is the best.", "At a charge of +2 the defect can capture an electron from the conduction-band bottom, which frees 0.81 eV. The energy that the atoms then give to phonons is too sensitive to the small forces that were left on the initial structure, so it isn't given, and nor is what follows from it. Any error in HSE06's gap passes into these energies. Transitions within Mn's own d or f shells weren't calculated.", "These further numbers aren't settled. By r²SCAN's own states, at +2, +1 and 0, (+1/0) lies 0.36 eV inside the conduction band.", "These numbers aren't settled, and are only for information. With the Fermi level at the valence-band top, the formation energy came out at 2.72 eV or less at a charge of 0. A bound isn't a run's energy, but that of the next charge with a weakly bound carrier added.", "The level (+2/+1) lies inside r²SCAN's own valence band, and would leave the gap if it moved with that edge to HSE06's. Only the nearest neighbours are listed, so longer bonds may be left out.", "The remaining notes are on the crystal's structure and ground state.", "At its size, the gap in r²SCAN is typically 20 to 40% too narrow, by our tests, and can be under half the real one."]}, "run_times": {"this_property": ["Our DFT code, r²SCAN single point (22 atoms, 3×3×3 k-mesh): 15 s on 4 vCPUs (AMD EPYC).", "Our DFT code, HSE06 single point with band energies (22 atoms, 48 k-points, bands at 3 k-points): 19 min on 16 vCPUs (AMD EPYC).", "Our DFT code, r²SCAN single point with band energies (22 atoms, 4×4×4 k-mesh, bands at 4 k-points): 18 s on 4 vCPUs (AMD EPYC).", "Our DFT code, r²SCAN DFPT Γ-point phonons, permittivity and Born charges with their ground state (22 atoms, 4×4×4 k-mesh, further k-points of its own for the field's response): 2.5 min on 16 vCPUs (AMD EPYC).", "pydefect, finite-size charge corrections, 17 runs: 1 to 3 s each on 4 vCPUs, summing to 39 s.", "Our DFT code, r²SCAN single point, 4 runs (88 atoms, 1 k-point): from 83 s to 3.9 min (spin-polarised, charged cell) on 4 vCPUs (Intel Xeon), summing to 9.9 min.", "Its runs, timed or not, include those on the perfect crystal, and any on an element, but not those behind its hull of competing phases."]}}